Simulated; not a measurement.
{"formula": "Na2Au2SeS", "space_group": "Amm2", "property": "orbital make-up of the electronic states", "method": {"name": "r²SCAN, with Löwdin's projections of the states", "program": "our DFT code", "known_error": "In our tests on 61 crystals, our DFT code and VASP agreed within 0.05 eV on a centre and 1 point on a share nine times in ten, but another choice of orbitals often changes a share by 10 to 60% of itself, and typically moves a centre by 0.1 eV, or by 0.3 for an early metal's d and 0.7 for a metal's p."}, "notes": ["Our DFT code projects the states on free atoms' orbitals, made orthogonal by Löwdin's method, and our own script averages over energy, so counts and shares are approximate.", "A shell's centre is the mean energy of the middle 80% of its filled states, over all its element's atoms, and its marks are the means around their 10% and 90% points. Its count includes its share of the bonds, so a formally empty shell has one too.", "Energies are from the valence-band top, and states are counted down to −12 eV, or −17 for Se 4p and S 3p. A shell may have gaps between its marks, so its centre is a mean and needn't be a level. Weight in a distant band can pull a mark far out, and the centre too.", "The shares of the highest filled and the lowest empty state are means over any states that are degenerate with them. Those within 0.3 eV can differ, since a flatter band nearby can outweigh that state.", "These states are calculated without spin–orbit coupling, which would split Au 5d and Se 4p.", "The remaining notes are on the crystal's structure and ground state.", "The gap in r²SCAN is typically 20 to 30% too narrow, by our tests."], "caution": "Some of these results are doubtful; see the notes after them.", "values": {"filled_shells": {"Au 5d": {"electrons_per_atom": 9.6, "centre_eV": -3.35, "lower_mark_eV": -4.9, "upper_mark_eV": -2.0}, "Se 4p": {"electrons_per_atom": 4.9, "centre_eV": -2.53, "lower_mark_eV": -5.2, "upper_mark_eV": -0.6}, "S 3p": {"electrons_per_atom": 4.9, "centre_eV": -2.79, "lower_mark_eV": -5.5, "upper_mark_eV": -0.7}}, "shares_within_0.3_eV_of_the_valence_band_top_percent": {"Se 4p": 36, "S 3p": 32, "Au 5d": 27, "the rest": 5}, "shares_within_0.3_eV_of_the_conduction_band_bottom_percent": {"Se 4p": 8, "S 3p": 8, "Au 5d": 8, "the rest": 75}, "shares_of_the_highest_filled_state_percent": {"Se 4p": 36, "S 3p": 32, "Au 5d": 28, "the rest": 5}, "shares_of_the_lowest_empty_state_percent": {"Se 4p": 8, "S 3p": 8, "Au 5d": 6, "the rest": 78}}, "structure": {"cell": {"a": 7.23, "b": 5.636, "c": 7.133}, "sites": [["Na", "2a", 0, 0, 0], ["Na", "2b", 0.5, 0, 0.263], ["Au", "4c", 0.2564, 0, 0.6401], ["Se", "2a", 0, 0, 0.419], ["S", "2b", 0.5, 0, 0.8504]], "relaxed_in": "r²SCAN", "starting_structure": "a calculated one from the Open Quantum Materials Database"}, "ground_state": {"method": "r²SCAN", "program": "our DFT code", "energy_above_hull_meV_per_atom": 27, "magnetic_order": "none"}, "notes_on_the_results": {"notes": ["The rest of the states lies in shells that aren't named, such as most elements' outer s, or in no orbital, as between the atoms. At the conduction-band bottom it is so large that the named shells are a poor description. Most metals' empty p shells aren't projected on, so their neighbours' counts and shares take in part of that weight."]}, "run_times": {"this_property": ["Our DFT code, r²SCAN single point with density of states (6 atoms, 144 k-points, 1,352-point k-mesh for the density of states): 28 s on 16 vCPUs (Intel Xeon)."]}}